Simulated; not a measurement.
{"material": "amorphous SiZrO₄ on monolayer WSe₂", "family": "amorphous insulators on monolayer channels", "design": {"channel": "WSe2", "host": "Si", "guest": "Zr", "share": 0.5, "nitrogen": 0}, "what": "one periodic stack of amorphous SiZrO₄ and monolayer WSe₂, with two interfaces", "formula": "W12Zr21H8O88Se24Si21", "method": "A stack is periodic, with one perfect trigonal prismatic sheet of 12 formula units between the two faces of a film of the insulator. The film was melted and quenched alone by the learned potential PET-MAD, with every mass set to 25 u, and four hydrogens on each face, which extra anions balance (two H₂O in an oxide). Restraints kept it within 21 Å, the anions apart, and each hydrogen on an anion near its face. That potential, with D3's dispersion, laid the sheet on the film and set the stack's height. Then r²SCAN+rVV10 relaxed its atoms for up to about eight steps at Γ, and r²SCAN at one other k-point lined up the sheet and the film's middle by the potentials at their atoms. The insulator's edges are medians over 6 cells of the glass alone, which PET-MAD quenched and r²SCAN relaxed. They are from PBE0 with 1/ε∞ of exact exchange, in one snapshot of PET-MAD's zero-point and 300 K vibrations. The sheet is cut from the 2H crystal, as r²SCAN+rVV10 relaxes that. Its edges are the free sheet's in HSE06, each moved as spin–orbit coupling moves r²SCAN's. The code is our DFT code, but for the crystal, the spin–orbit shifts and the glass's ε∞, which are VASP's.", "check_against_measurements": {"summary": "This method failed its check, against 20 barriers for holes by photoemission on MoS₂ and WS₂ of one or more layers. A change of insulator was 1.31 eV off (root mean square), where 0.5 was allowed and predicting no change gives 1.28. The values were 1.0 eV off, and the worst, one each of TiO₂ and ZnO, 2.5 eV. Three changes of channel on silica were 0.95 eV off, against 0.57. Six conduction edges by internal photoemission were from 0.4 eV too low to 1.4 eV too high. These figures are from before hydrogen was tethered to the anions in the melt. The channel's gap, which the barrier for electrons subtracts, is unchecked, as are the density, the permittivity and the bonds.", "properties": {}}, "caveats": ["The barriers rest on the dipoles of the film's faces, which the potential and the assumed amount of hydrogen set, and the standard errors leave that out. The potential feels no long-range field, and nothing keeps a film unpolarised. So a stack's barriers are for the film's middle, between faces whose own can differ by 2 eV. An insulator that is grown on a sheet may meet it quite differently, and its screening of the sheet's gap isn't included.", "A stack has a gap if r²SCAN gives it over 0.3 eV at its one k-point. The others are averaged in, and the mean is unsound if they are the majority.", "By our own rule, a cell is partly crystallised if its cations' strongest Bragg peak is over half a perfect crystal's. Glassy ones have 0.15 to 0.4 of it, and some lie between.", "The hybrid's gaps of these glasses can miss those of real films by about 2 eV either way. Silica's is 9.9 eV against a measured 8.9 (Afanas'ev and Stesmans, 2000).", "The quick quench leaves defects in some films, such as molecules of water, or silicon with under four anions."], "against_photoemission": "This very pair wasn't compared. In the check's SiO₂ on multilayer WSe₂, the insulator's conduction edge over the channel's valence edge is 0.41 eV below one group's measured value. This design may miss by another amount.", "this_stack": {"electron_barrier_ev": 0.816, "hole_barrier_ev": 4.729, "r2scan_gap_at_one_k_point_ev": 1.614}, "mean_of_all_stacks": {"electron_barrier_ev": 1.36, "hole_barrier_ev": 4.186, "percent_with_a_gap": 100.0}, "partly_crystallised": false, "strongest_bragg_peak_of_the_cations": 0.219, "closest_pair_across_without_hydrogen": {"atoms": "Se–O", "angstrom": 3.05}, "hydrogens_on_no_anion": 0, "oxygens_with_two_or_more_hydrogens": 1, "silicons_with_under_four_anions": 0, "quench_ps": 13.8, "structure_from_learned_potential": {"lattice_angstrom": [[11.424, 0.0, 0.0], [-5.712, 9.894, 0.0], [0.0, 0.0, 25.053]], "sites_fractional": [["W", 0.1809, 0.6712, 0.0636], ["Se", 0.8476, 0.338, 0.9979], ["Se", 0.8477, 0.3388, 0.1305], ["W", 0.3474, 0.0051, 0.0638], ["Se", 0.0137, 0.6713, 0.9975], ["Se", 0.0147, 0.6724, 0.1291], ["W", 0.1807, 0.1716, 0.0637], ["Se", 0.847, 0.8393, 0.998], ["Se", 0.8475, 0.8379, 0.1304], ["W", 0.3474, 0.5043, 0.0639], ["Se", 0.0135, 0.1714, 0.998], ["Se", 0.0156, 0.1726, 0.1308], ["W", 0.5138, 0.8376, 0.0643], ["Se", 0.1804, 0.5041, 0.9975], ["Se", 0.1813, 0.5053, 0.1302], ["W", 0.5142, 0.3381, 0.0637], ["Se", 0.1808, 0.0051, 0.9973], ["Se", 0.1802, 0.0046, 0.13], ["W", 0.6802, 0.671, 0.0642], ["Se", 0.3475, 0.338, 0.9972], ["Se", 0.3476, 0.3376, 0.1298], ["W", 0.8486, 0.0057, 0.065], ["Se", 0.5137, 0.6713, 0.9979], ["Se", 0.5133, 0.6707, 0.1306], ["W", 0.681, 0.1717, 0.0643], ["Se", 0.3476, 0.838, 0.9977], ["Se", 0.3466, 0.8379, 0.1302], ["W", 0.847, 0.5047, 0.0639], ["Se", 0.5149, 0.1713, 0.9976], ["Se", 0.5138, 0.1716, 0.1303], ["W", 0.014, 0.8388, 0.0636], ["Se", 0.681, 0.5051, 0.9974], ["Se", 0.6807, 0.5046, 0.1303], ["W", 0.0144, 0.3382, 0.0644], ["Se", 0.6828, 0.0048, 0.9991], ["Se", 0.6802, 0.0046, 0.1307], ["Zr", 0.6976, 0.7217, 0.8319], ["O", 0.0414, 0.1181, 0.8694], ["O", 0.3681, 0.9881, 0.7238], ["Si", 0.983, 0.8935, 0.6819], ["O", 0.7814, 0.6191, 0.5987], ["Zr", 0.4308, 0.0017, 0.5475], ["O", 0.3342, 0.405, 0.2506], ["O", 0.2396, 0.5332, 0.3086], ["O", 0.9696, 0.2173, 0.6662], ["O", 0.4149, 0.7187, 0.6585], ["Zr", 0.7748, 0.107, 0.4818], ["O", 0.5581, 0.6389, 0.5865], ["O", 0.2436, 0.5194, 0.5885], ["Si", 0.594, 0.0062, 0.3656], ["Si", 0.5139, 0.8707, 0.8521], ["O", 0.5819, 0.9452, 0.7954], ["O", 0.263, 0.9213, 0.6074], ["O", 0.0447, 0.6841, 0.332], ["O", 0.9187, 0.6233, 0.7893], ["Zr", 0.0008, 0.6123, 0.7221], ["O", 0.1695, 0.5214, 0.8497], ["Zr", 0.3398, 0.8627, 0.6687], ["O", 0.0361, 0.7354, 0.5792], ["Zr", 0.4146, 0.1816, 0.7349], ["O", 0.9128, 0.7041, 0.2427], ["Zr", 0.4071, 0.5415, 0.533], ["Zr", 0.644, 0.777, 0.6499], ["Si", 0.8903, 0.6405, 0.5543], ["Si", 0.9733, 0.7288, 0.8386], ["O", 0.1257, 0.2682, 0.7671], ["Si", 0.7774, 0.3554, 0.5455], ["Si", 0.3114, 0.2246, 0.6], ["O", 0.8646, 0.887, 0.3059], ["O", 0.7715, 0.8829, 0.7847], ["Si", 0.7124, 0.975, 0.7595], ["O", 0.706, 0.5929, 0.3335], ["Si", 0.1087, 0.4013, 0.4386], ["Si", 0.3645, 0.5092, 0.3002], ["O", 0.9013, 0.5073, 0.5408], ["O", 0.7576, 0.2341, 0.6874], ["O", 0.1651, 0.2274, 0.5986], ["O", 0.5137, 0.651, 0.2941], ["O", 0.7361, 0.9295, 0.6006], ["Zr", 0.5024, 0.2784, 0.4846], ["O", 0.1719, 0.6497, 0.6647], ["Zr", 0.1865, 0.4677, 0.7741], ["O", 0.5698, 0.2937, 0.4053], ["O", 0.8868, 0.3745, 0.339], ["O", 0.6402, 0.0595, 0.543], ["Zr", 0.8969, 0.7344, 0.3211], ["Si", 0.8446, 0.0158, 0.3052], ["O", 0.8212, 0.8154, 0.6815], ["Si", 0.6931, 0.3319, 0.7052], ["Si", 0.9304, 0.6839, 0.4443], ["Si", 0.0991, 0.1705, 0.3762], ["Si", 0.4819, 0.512, 0.7443], ["O", 0.0433, 0.9496, 0.6223], ["O", 0.6984, 0.1228, 0.4072], ["O", 0.951, 0.8061, 0.4049], ["O", 0.9851, 0.4031, 0.7398], ["O", 0.5516, 0.9914, 0.8951], ["O", 0.2201, 0.4493, 0.6865], ["O", 0.6959, 0.9127, 0.4633], ["O", 0.7295, 0.2857, 0.4873], ["O", 0.6641, 0.9437, 0.6976], ["Si", 0.1968, 0.6739, 0.838], ["Si", 0.2654, 0.5818, 0.6482], ["O", 0.8581, 0.6934, 0.4994], ["O", 0.4685, 0.4357, 0.4952], ["Zr", 0.0956, 0.07, 0.8034], ["O", 0.8458, 0.2838, 0.5816], ["Zr", 0.0594, 0.5284, 0.3118], ["O", 0.0433, 0.7963, 0.6991], ["O", 0.8479, 0.0642, 0.2434], ["Si", 0.5753, 0.6061, 0.3455], ["Zr", 0.603, 0.4792, 0.6226], ["Zr", 0.0544, 0.3052, 0.5644], ["O", 0.0384, 0.0744, 0.4285], ["O", 0.4997, 0.0586, 0.3402], ["O", 0.9733, 0.1384, 0.3363], ["O", 0.2925, 0.1663, 0.6615], ["O", 0.1718, 0.4006, 0.4991], ["O", 0.27, 0.9359, 0.4047], ["O", 0.9091, 0.2652, 0.8716], ["O", 0.6407, 0.3569, 0.5631], ["O", 0.214, 0.1379, 0.3507], ["O", 0.1675, 0.5598, 0.4211], ["O", 0.4472, 0.6847, 0.4757], ["O", 0.8396, 0.7047, 0.8719], ["Zr", 0.1673, 0.241, 0.6899], ["Zr", 0.2679, 0.7642, 0.4407], ["O", 0.0432, 0.8817, 0.8176], ["O", 0.5693, 0.5776, 0.6888], ["O", 0.6952, 0.9801, 0.3287], ["O", 0.3869, 0.5701, 0.7663], ["O", 0.8111, 0.4841, 0.6941], ["O", 0.5091, 0.9942, 0.6272], ["O", 0.3833, 0.3535, 0.7294], ["Si", 0.1183, 0.8959, 0.5832], ["O", 0.5756, 0.7733, 0.8679], ["O", 0.1345, 0.9635, 0.5257], ["O", 0.3507, 0.7875, 0.851], ["O", 0.409, 0.3875, 0.5982], ["O", 0.09, 0.7068, 0.8679], ["O", 0.5948, 0.5543, 0.7913], ["Zr", 0.3849, 0.1329, 0.3767], ["O", 0.3162, 0.1677, 0.4466], ["O", 0.4751, 0.0888, 0.4798], ["O", 0.6105, 0.7056, 0.3965], ["O", 0.0183, 0.5275, 0.236], ["Zr", 0.7814, 0.3414, 0.4036], ["O", 0.5678, 0.3071, 0.6666], ["O", 0.0878, 0.741, 0.4615], ["O", 0.0481, 0.0348, 0.7184], ["O", 0.9357, 0.1453, 0.5272], ["Si", 0.5669, 0.788, 0.4358], ["O", 0.1563, 0.3268, 0.3956], ["O", 0.3727, 0.1627, 0.5585], ["O", 0.3294, 0.8226, 0.513], ["O", 0.1748, 0.6589, 0.772], ["O", 0.8356, 0.1344, 0.7625], ["O", 0.4924, 0.8609, 0.4005], ["Zr", 0.7129, 0.0788, 0.6192], ["O", 0.2893, 0.1406, 0.7947], ["O", 0.6115, 0.2732, 0.7603], ["O", 0.943, 0.3171, 0.445], ["Zr", 0.1309, 0.9728, 0.4472], ["O", 0.4286, 0.4626, 0.3512], ["Si", 0.8975, 0.2512, 0.7159], ["O", 0.8506, 0.5348, 0.4208], ["H", 0.8686, 0.7345, 0.2182], ["H", 0.2462, 0.3668, 0.2348], ["H", 0.819, 0.1296, 0.2392], ["H", 0.9751, 0.581, 0.2285], ["H", 0.6365, 0.0728, 0.8893], ["H", 0.8825, 0.2455, 0.8346], ["H", 0.9801, 0.3591, 0.8723], ["H", 0.9988, 0.1722, 0.8764]]}, "structure_after_r2scan": {"lattice_angstrom": [[11.424, 0.0, 0.0], [-5.712, 9.894, 0.0], [0.0, 0.0, 25.053]], "sites_fractional": [["W", 0.1982, 0.6828, 0.0623], ["Se", 0.8648, 0.3501, 0.9962], ["Se", 0.8638, 0.3491, 0.1293], ["W", 0.3644, 0.016, 0.0619], ["Se", 0.0306, 0.6824, 0.9959], ["Se", 0.0321, 0.6839, 0.1282], ["W", 0.1978, 0.1827, 0.062], ["Se", 0.8637, 0.8506, 0.9961], ["Se", 0.8646, 0.8492, 0.1292], ["W", 0.3643, 0.5158, 0.0623], ["Se", 0.0304, 0.1832, 0.9962], ["Se", 0.033, 0.1839, 0.1296], ["W", 0.5308, 0.8489, 0.0624], ["Se", 0.1976, 0.5158, 0.9958], ["Se", 0.1985, 0.5165, 0.1294], ["W", 0.5314, 0.3495, 0.0621], ["Se", 0.1975, 0.016, 0.9951], ["Se", 0.1979, 0.0162, 0.1287], ["W", 0.6975, 0.6824, 0.0627], ["Se", 0.3646, 0.3495, 0.9953], ["Se", 0.3647, 0.3489, 0.1285], ["W", 0.8654, 0.0171, 0.0634], ["Se", 0.5311, 0.6821, 0.996], ["Se", 0.5307, 0.6823, 0.1293], ["W", 0.6975, 0.1828, 0.0623], ["Se", 0.3644, 0.8488, 0.9955], ["Se", 0.3644, 0.8497, 0.129], ["W", 0.8641, 0.5162, 0.0626], ["Se", 0.5314, 0.183, 0.9954], ["Se", 0.5306, 0.1825, 0.1288], ["W", 0.0311, 0.8499, 0.062], ["Se", 0.698, 0.5165, 0.9956], ["Se", 0.6973, 0.5156, 0.1294], ["W", 0.0314, 0.3498, 0.0629], ["Se", 0.6998, 0.016, 0.9967], ["Se", 0.6968, 0.0161, 0.1291], ["Zr", 0.6961, 0.7224, 0.8335], ["O", 0.0143, 0.1103, 0.8644], ["O", 0.3662, 0.9881, 0.7248], ["Si", 0.981, 0.8923, 0.6811], ["O", 0.7771, 0.6158, 0.599], ["Zr", 0.4264, 0.9974, 0.5483], ["O", 0.3209, 0.3941, 0.2566], ["O", 0.2409, 0.5394, 0.3127], ["O", 0.9694, 0.2194, 0.6648], ["O", 0.4129, 0.7167, 0.6576], ["Zr", 0.7715, 0.1042, 0.4822], ["O", 0.5545, 0.6342, 0.5862], ["O", 0.2398, 0.5166, 0.5886], ["Si", 0.5895, 0.002, 0.3664], ["Si", 0.517, 0.8788, 0.851], ["O", 0.5818, 0.9448, 0.7925], ["O", 0.2598, 0.9177, 0.6085], ["O", 0.0421, 0.6793, 0.3356], ["O", 0.9178, 0.62, 0.7891], ["Zr", 0.9983, 0.6109, 0.7217], ["O", 0.1733, 0.5279, 0.8492], ["Zr", 0.3377, 0.861, 0.6703], ["O", 0.0323, 0.7311, 0.58], ["Zr", 0.4114, 0.1801, 0.7372], ["O", 0.9155, 0.7067, 0.2443], ["Zr", 0.4027, 0.5368, 0.5336], ["Zr", 0.6418, 0.7734, 0.6486], ["Si", 0.8863, 0.6381, 0.5546], ["Si", 0.9715, 0.7279, 0.8379], ["O", 0.1219, 0.2679, 0.7664], ["Si", 0.7735, 0.3523, 0.546], ["Si", 0.3087, 0.221, 0.6012], ["O", 0.8591, 0.8811, 0.3107], ["O", 0.7711, 0.8801, 0.7835], ["Si", 0.7128, 0.9727, 0.7581], ["O", 0.7023, 0.587, 0.3347], ["Si", 0.1043, 0.396, 0.4404], ["Si", 0.3603, 0.5072, 0.3029], ["O", 0.8961, 0.5047, 0.5402], ["O", 0.7551, 0.2316, 0.6875], ["O", 0.1623, 0.2227, 0.5998], ["O", 0.5106, 0.6477, 0.2957], ["O", 0.7319, 0.9255, 0.599], ["Zr", 0.4994, 0.2739, 0.4846], ["O", 0.1698, 0.6482, 0.6647], ["Zr", 0.1855, 0.4688, 0.7754], ["O", 0.5655, 0.288, 0.4053], ["O", 0.8825, 0.3732, 0.3396], ["O", 0.6367, 0.0584, 0.5436], ["Zr", 0.8939, 0.7294, 0.3216], ["Si", 0.8386, 0.0098, 0.3069], ["O", 0.8192, 0.8121, 0.6803], ["Si", 0.69, 0.3287, 0.7059], ["Si", 0.9276, 0.6815, 0.445], ["Si", 0.0898, 0.1641, 0.379], ["Si", 0.4807, 0.5132, 0.7448], ["O", 0.041, 0.9472, 0.6214], ["O", 0.6941, 0.1192, 0.4078], ["O", 0.9495, 0.8046, 0.4057], ["O", 0.9831, 0.4019, 0.7398], ["O", 0.561, 0.0048, 0.8913], ["O", 0.2187, 0.449, 0.6867], ["O", 0.692, 0.9099, 0.4644], ["O", 0.7254, 0.2819, 0.4878], ["O", 0.6647, 0.9411, 0.6961], ["Si", 0.1998, 0.6799, 0.8372], ["Si", 0.2631, 0.5804, 0.6482], ["O", 0.8562, 0.694, 0.5], ["O", 0.4641, 0.4298, 0.4972], ["Zr", 0.0833, 0.0659, 0.802], ["O", 0.8418, 0.2828, 0.583], ["Zr", 0.0573, 0.5264, 0.3117], ["O", 0.0422, 0.7961, 0.6989], ["O", 0.8501, 0.0595, 0.2454], ["Si", 0.5726, 0.6024, 0.3463], ["Zr", 0.6, 0.474, 0.6232], ["Zr", 0.0495, 0.3004, 0.5674], ["O", 0.0332, 0.0732, 0.4331], ["O", 0.4939, 0.0531, 0.3412], ["O", 0.963, 0.1313, 0.3403], ["O", 0.2906, 0.1639, 0.663], ["O", 0.1648, 0.3925, 0.5008], ["O", 0.2674, 0.933, 0.4058], ["O", 0.8427, 0.2307, 0.8712], ["O", 0.6365, 0.3525, 0.564], ["O", 0.2, 0.1236, 0.3548], ["O", 0.1638, 0.5547, 0.424], ["O", 0.4448, 0.6803, 0.4763], ["O", 0.8392, 0.7035, 0.8718], ["Zr", 0.1696, 0.2427, 0.6909], ["Zr", 0.2638, 0.7598, 0.4413], ["O", 0.0365, 0.8787, 0.8145], ["O", 0.5668, 0.5756, 0.6889], ["O", 0.6879, 0.9749, 0.3285], ["O", 0.3859, 0.5726, 0.7658], ["O", 0.8076, 0.481, 0.6939], ["O", 0.506, 0.9908, 0.6283], ["O", 0.3811, 0.354, 0.7305], ["Si", 0.1163, 0.8918, 0.5832], ["O", 0.575, 0.7783, 0.8668], ["O", 0.1389, 0.9603, 0.5255], ["O", 0.3533, 0.7974, 0.8484], ["O", 0.4048, 0.3842, 0.6004], ["O", 0.0918, 0.7114, 0.8665], ["O", 0.5937, 0.5558, 0.7916], ["Zr", 0.3805, 0.1288, 0.3762], ["O", 0.3154, 0.1654, 0.4468], ["O", 0.4711, 0.0842, 0.4807], ["O", 0.6094, 0.7037, 0.3972], ["O", 0.0187, 0.5313, 0.2369], ["Zr", 0.778, 0.3387, 0.4035], ["O", 0.5637, 0.3029, 0.6675], ["O", 0.0844, 0.7369, 0.4624], ["O", 0.0433, 0.0339, 0.7171], ["O", 0.9295, 0.1424, 0.5299], ["Si", 0.564, 0.7843, 0.4365], ["O", 0.1518, 0.3225, 0.3967], ["O", 0.371, 0.1606, 0.5598], ["O", 0.3271, 0.8186, 0.5134], ["O", 0.1744, 0.6601, 0.7711], ["O", 0.8367, 0.1316, 0.7605], ["O", 0.489, 0.8571, 0.4016], ["Zr", 0.7098, 0.0747, 0.6193], ["O", 0.279, 0.1388, 0.7938], ["O", 0.6093, 0.2713, 0.7613], ["O", 0.9384, 0.3118, 0.4455], ["Zr", 0.1273, 0.9704, 0.4471], ["O", 0.4252, 0.4601, 0.3535], ["Si", 0.8971, 0.2509, 0.7151], ["O", 0.8453, 0.5317, 0.4223], ["H", 0.8788, 0.7374, 0.2164], ["H", 0.2585, 0.3872, 0.2293], ["H", 0.7818, 0.0782, 0.2326], ["H", 0.9815, 0.5895, 0.2277], ["H", 0.6554, 0.0766, 0.8905], ["H", 0.8315, 0.2382, 0.8335], ["H", 0.9007, 0.3233, 0.8829], ["H", 0.9616, 0.1528, 0.8731]]}, "definitions": "The barrier for holes is the channel's valence edge less the insulator's, and that for electrons is the insulator's conduction edge less the channel's. By our own rule, the glass's valence edge passes over one filled level for every 20 anions, which in oxides usually puts it 0.2 to 0.7 eV under the highest, and with nitrogen can put it further. Its conduction edge passes over up to as many empty levels that are spread over fewer than ten atoms.", "run_times": ["r²SCAN and HSE06 on the channel in our DFT code, 2 runs (3 to 12 atoms): 24 to 45 s each on 16 vCPUs (AMD EPYC, Intel Xeon).", "melt, quench and vibrations of the glass with PET-MAD, 6 runs (108 atoms): 3,154 to 3,234 s each on 4 vCPUs (AMD EPYC).", "r²SCAN relaxation of the glass in our DFT code, 6 runs (108 atoms): 109 to 678 s each on 16 vCPUs (AMD EPYC, Intel Xeon).", "levels of the glass in our DFT code, once with HSE06 and twice with dielectric-dependent PBE0, 6 runs (108 atoms): 219 to 726 s each on 16 vCPUs (AMD EPYC, Intel Xeon).", "melt and quench of the film with PET-MAD, 16 runs (138 atoms): 2,340 to 4,537 s each on 4 vCPUs (AMD EPYC).", "relaxation of the sheet on the film with PET-MAD and D3, 16 runs (174 atoms): 453 to 1,020 s each on 4 vCPUs (AMD EPYC).", "r²SCAN+rVV10 relaxation of the stack in our DFT code, 15 runs (174 atoms): 90 to 253 s each on 16 vCPUs (AMD EPYC, Intel Xeon).", "r²SCAN+rVV10 relaxation of the stack in our DFT code, with no result as it stopped with an error, 2 runs: 234 to 244 s each on 16 vCPUs (AMD EPYC)."]}